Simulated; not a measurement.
{"formula": "Co2NiRh5", "space_group": "I4/mmm", "property": "optical response and colour of a metal", "method": {"name": "r²SCAN", "program": "dft", "known_error": "In our tests on 21 metals, its reflectance near 633 nm missed the measured one by 4 percentage points in the median, but by 19 to 28 in copper, TiN and AuAl₂, and in an earlier test by 38 in VN."}, "notes": ["The spectrum is that of independent particles, without local fields or spin–orbit coupling. The free electrons' damping isn't calculated, but taken as 0.1 eV. The transitions between bands are smeared by 0.1 eV, and their lifetimes, which would smooth peaks and dips, are left out.", "A reflectance is a flat surface's at normal incidence, and the colour is that of its mirror reflection in daylight. They and ε are means over polarisations. The film is free-standing and has that mean ε, and the sunlight is AM1.5G. The sphere is far smaller than the wavelength, and a value for a range is a mean over photon energy.", "These are the figures of the magnetic order that is given, and can change much with that order. The plasma energy and colour can be far off if the moments are false.", "The lowest plasmon is taken as the first energy at which ε₁ rises through zero with an ε₂ under 2, or under 5 if that zero is sharp. The strongest peak of energy loss can lie far higher. Over 8 eV ε₁ often grazes zero, so the plasmon can be many eV wide, and another zero could have counted. Its energy hasn't been tested against measurement.", "The remaining notes are on the crystal's structure and ground state.", "r²SCAN puts the magnetic metals Cr, Fe and Co too low in energy beside many of their compounds, so one that has been made can seem unstable, most of all where that element is among its competing phases.", "r²SCAN can give a metal moments that are too large, or that the real one lacks, and can choose the wrong order."], "caution": "The crystal's structure or ground state is in some doubt; see the notes after the results.", "structure": {"cell": {"a": 5.33, "c": 7.299}, "sites": [["Co", "4c", 0, 0.5, 0], ["Ni", "2a", 0, 0, 0], ["Rh", "2b", 0, 0, 0.5], ["Rh", "8f", 0.25, 0.25, 0.25]], "relaxed_in": "r²SCAN", "starting_structure": "a calculated one from the Alexandria database"}, "values": {"unscreened_plasma_energy_of_free_electrons_eV": 6.39, "least_unscreened_plasma_energy_over_polarisations_eV": 6.31, "polarisation_of_plasmon_and_onset": "none, as they are those of the mean ε", "lowest_plasmon_eV": 8.6, "interband_onset_eV": null, "reflectance_percent": {"450 nm": 71, "550 nm": 74, "633 nm": 74, "650 nm": 74}, "permittivity_at_633_nm": {"ε1": -22, "ε2": 33}, "interband_ε2": {"0.5 eV": 132, "0.75 eV": 93, "1 eV": 64, "1.25 eV": 52, "1.5 eV": 41, "2 eV": 31, "3 eV": 15, "5 eV": 5.1}, "plasmonic_quality_−ε1/ε2_at_633_nm": 0.67, "colour_CIELAB": {"L*": 89, "a*": 0, "b*": 2, "C*": 2}, "sunlight_absorbed_by_an_opaque_piece_percent": 23, "daylight_through_a_10_nm_film_percent": 13, "width_of_hyperbolic_range_eV": 0.0, "absorption_of_a_small_sphere_in_water_um2_per_um3": {"400 to 700 nm": 8.9, "700 to 1350 nm": 2.3}, "mean_interband_ε2_from_800_to_2500_nm": 71}, "ground_state": {"method": "r²SCAN", "program": "dft", "energy_above_hull_meV_per_atom": 41, "magnetic_order": "ferromagnetic"}, "notes_on_the_results": {"notes": ["The free electrons' plasma energy is 6.39 eV (6.3 across c and 6.6 along c). With the transitions between bands, the lowest plasmon lies at 8.60 eV, where the mean ε₁ rises through zero and ε₂, with the free electrons' part, is 1.9.", "The mean ε₂ of the transitions between bands is already over 1 at 0.3 eV, the lowest energy that is looked at, so no onset is given. A clear window, in which it stays under 1 just above the plasmon, is looked for only where the plasmon lies under 5 eV.", "The absorption of a small sphere of it in water has no strong, clear peak between 0.5 and 5 eV, but rises to 99 μm² per μm³ by 5 eV. The sphere's plasmon needs ε₁ near −3.5 and a small ε₂.", "The remaining notes are on the crystal's structure and ground state.", "The ground state leaves out spin–orbit coupling, which is strong on Rh, and can change or remove the moments, and with them the order and any gap."]}, "run_times": {"this_property": ["r²SCAN single point with independent-particle optics (8 atoms, 10×10×10 k-mesh, 149 bands, k·p interpolation between the k-points, spin-polarised): 3.5 min on 4 vCPUs (AMD EPYC)."]}}